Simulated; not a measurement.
{"formula": "La2YRh4As3", "space_group": "P-4m2", "property": "optical response and colour of a metal", "method": {"name": "r²SCAN", "program": "dft", "known_error": "In our tests on 21 metals, its reflectance near 633 nm missed the measured one by 4 percentage points in the median, but by 19 to 28 in copper, TiN and AuAl₂, and in an earlier test by 38 in VN."}, "notes": ["The spectrum is that of independent particles, without local fields or spin–orbit coupling. The free electrons' damping isn't calculated, but taken as 0.1 eV. The transitions between bands are smeared by 0.1 eV, and their lifetimes, which would smooth peaks and dips, are left out.", "A reflectance is a flat surface's at normal incidence, and the colour is that of its mirror reflection in daylight. They and ε are means over polarisations. The film is free-standing and has that mean ε, and the sunlight is AM1.5G. The sphere is far smaller than the wavelength, and a value for a range is a mean over photon energy.", "r²SCAN misplaces the f levels of La, so the transitions from or to them are unreliable.", "The lowest plasmon is taken as the first energy at which ε₁ rises through zero with an ε₂ under 2, or under 5 if that zero is sharp. The strongest peak of energy loss can lie far higher. Over 8 eV ε₁ often grazes zero, so the plasmon can be many eV wide, and another zero could have counted. Its energy hasn't been tested against measurement."], "structure": {"cell": {"a": 4.144, "c": 11.469}, "sites": [["La", "2g", 0, 0.5, 0.2716], ["Y", "1a", 0, 0, 0], ["Rh", "1c", 0.5, 0.5, 0.5], ["Rh", "1d", 0, 0, 0.5], ["Rh", "2g", 0, 0.5, 0.8379], ["As", "1b", 0.5, 0.5, 0], ["As", "2g", 0, 0.5, 0.6243]], "relaxed_in": "r²SCAN", "starting_structure": "a calculated one from the Alexandria database"}, "values": {"unscreened_plasma_energy_of_free_electrons_eV": 1.92, "least_unscreened_plasma_energy_over_polarisations_eV": 1.43, "polarisation_of_plasmon_and_onset": "across c", "lowest_plasmon_eV": 13.75, "interband_onset_eV": null, "reflectance_percent": {"450 nm": 48, "550 nm": 48, "633 nm": 48, "650 nm": 47}, "permittivity_at_633_nm": {"ε1": 11, "ε2": 19}, "interband_ε2": {"0.5 eV": 26, "0.75 eV": 23, "1 eV": 27, "1.25 eV": 22, "1.5 eV": 16, "2 eV": 19, "3 eV": 16, "5 eV": 8.1}, "colour_CIELAB": {"L*": 75, "a*": -2, "b*": 0, "C*": 2}, "sunlight_absorbed_by_an_opaque_piece_percent": 51, "daylight_through_a_10_nm_film_percent": 22, "width_of_hyperbolic_range_eV": 0.0, "absorption_of_a_small_sphere_in_water_um2_per_um3": {"400 to 700 nm": 11, "700 to 1350 nm": 4.5}, "mean_interband_ε2_from_800_to_2500_nm": 23}, "ground_state": {"method": "r²SCAN", "program": "dft", "energy_above_hull_meV_per_atom": 88, "magnetic_order": "none"}, "notes_on_the_results": {"notes": ["The free electrons' plasma energy is 1.92 eV (2.1 across c and 1.4 along c). The plasmon is given for light polarised across c, where the crystal conducts best. That polarisation's ε₁ first rises through zero at 0.31 eV, but with an ε₂ of 32 that is too damped to count as a plasmon. The lowest zero that is sharp, or has little loss, is the plasmon at 13.75 eV.", "Up to 8 eV, the mean ε₂ of the transitions between bands has local peaks of 28 at 1.0 eV and 22 at 2.4 eV. For light polarised across c, the ε₂ of the transitions between bands is already over 1 at 0.3 eV, the lowest energy that is looked at, so no onset is given. A clear window, in which it stays under 1 just above the plasmon, is looked for only where the plasmon lies under 5 eV.", "At 633 nm, by axis, ε is 13 + 14i across c and 6.7 + 30i along c. Depending on the polarisation, it reflects 43% across c and 57% along c, a contrast of 14 points.", "The absorption of a small sphere of it in water has no strong, clear peak between 0.5 and 5 eV, but rises to 54 μm² per μm³ by 5 eV. The sphere's plasmon needs ε₁ near −3.5 and a small ε₂.", "From 2.94 eV to 4.21 eV, ε₁ is negative for one polarisation and positive for another, and that is the widest of several such stretches. But to count as hyperbolic it has to be larger in size than ε₂ in both, and no such range is 0.05 eV wide. Within that stretch it comes nearest at 3.32 eV, where ε is 3.0 + 15i across c and −3.0 + 15i along c."]}, "run_times": {"this_property": ["r²SCAN single point with independent-particle optics (10 atoms, 324 k-points, 162-point k-mesh for the optics, 180 bands, k·p interpolation between the k-points): 3.5 min on 4 vCPUs (Intel Xeon)."]}}